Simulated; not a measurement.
{"formula": "MgCO3", "space_group": "R-3c", "property": "Seebeck coefficient against doping and temperature", "of": {"carriers": "holes"}, "method": {"name": "Boltzmann equation at a constant relaxation time, on r²SCAN's bands with spin–orbit coupling", "program": "The DFT code and BoltzTraP2 26.3.1"}, "notes": ["BoltzTraP2 interpolated the bands from 225 k-points that symmetry leaves distinct, and misses further points near the edges by about 1 meV.", "Each mass is that of one parabolic band with as many holes and the same conductivity or Seebeck coefficient.", "While one sign of carrier conducts, the coefficient depends on how the relaxation time changes with energy, and not on its length. The second set of values has scattering in proportion to the density of states, which in doped crystals missed measurements by more, nearly always falling short, and sometimes had the wrong sign.", "Doping only moves the Fermi level in the static crystal's bands, which is crude at 10²¹ per cm³. Phonon drag and polarons are left out, and whether the crystal can be so doped or so heated isn't calculated.", "The remaining notes are on the crystal's structure and ground state.", "The gap in r²SCAN is typically 20 to 30% too narrow, by our tests."], "caution": "Some of these results are doubtful; see the notes after them.", "values": {"net_doping_per_cm3": [1e+18, 1e+19, 1e+20, 1e+21], "seebeck_coefficient_microvolt_per_K": {"300 K": [829, 630, 432, 235], "600 K": [886, 687, 489, 290], "900 K": [908, 710, 512, 312]}, "seebeck_coefficient_with_scattering_by_density_of_states_microvolt_per_K": {"300 K": [803, 605, 407, 215], "600 K": [890, 692, 493, 298], "900 K": [928, 729, 531, 333]}, "seebeck_coefficient_by_axis_microvolt_per_K": {"a": {"300 K": [829, 631, 432, 236], "600 K": [886, 687, 489, 290], "900 K": [908, 710, 511, 312]}, "c": {"300 K": [811, 613, 415, 226], "600 K": [878, 681, 482, 285], "900 K": [913, 716, 518, 320]}}, "conductivity_over_relaxation_time_1e18_per_ohm_m_s": {"300 K": [0.0082, 0.082, 0.82, 8.2], "600 K": [0.0075, 0.075, 0.75, 7.5], "900 K": [0.0069, 0.069, 0.69, 6.9]}, "conductivity_over_relaxation_time_by_axis_1e18_per_ohm_m_s": {"a": {"300 K": [0.012, 0.12, 1.2, 12], "600 K": [0.011, 0.11, 1.1, 11], "900 K": [0.01, 0.1, 1.0, 10]}, "c": {"300 K": [0.00043, 0.0043, 0.043, 0.4], "600 K": [0.00036, 0.0036, 0.036, 0.36], "900 K": [0.00033, 0.0033, 0.033, 0.33]}}, "fermi_level_below_the_valence_band_top_eV": {"300 K": [-0.19, -0.13, -0.07, 0.0], "600 K": [-0.43, -0.31, -0.19, -0.06], "900 K": [-0.67, -0.5, -0.32, -0.13]}, "conductivity_mass_in_electron_masses": {"300 K": [3.4, 3.4, 3.4, 3.5], "600 K": [3.7, 3.7, 3.7, 3.8], "900 K": [4.1, 4.1, 4.1, 4.1]}, "seebeck_mass_in_electron_masses": {"300 K": [13, 13, 13, 13], "600 K": [10, 10, 10, 10], "900 K": [8.3, 8.3, 8.3, 8.1]}, "highest_power_factor_over_relaxation_time_1e10_W_per_m_K2_s": {"300 K": 45, "600 K": 63, "900 K": 67}, "doping_at_that_power_factor_per_cm3": {"300 K": 1e+21, "600 K": 1e+21, "900 K": 1e+21}, "seebeck_coefficient_at_that_power_factor_microvolt_per_K": {"300 K": 235, "600 K": 290, "900 K": 312}, "gap_of_these_bands_eV": 5.82}, "structure": {"cell": {"a": 4.636, "c": 14.949}, "sites": [["Mg", "6b", 0, 0, 0], ["C", "6a", 0, 0, 0.25], ["O", "18e", 0.277, 0, 0.25]], "relaxed_in": "r²SCAN", "starting_structure": "a measured one from the Crystallography Open Database"}, "ground_state": {"method": "r²SCAN", "program": "dft", "energy_above_hull_meV_per_atom": 0, "magnetic_order": "none"}, "notes_on_the_results": {"notes": ["The bands have a gap of 5.82 eV, against a gap of 5.82 eV without spin–orbit coupling.", "Within 0.3 eV of their top, the valence bands have maxima at a point near k = (0.31, 0.31, 0) (2 valleys) and at a point near k = (0.33, 0.32, 0.51) (2 valleys, 0.01 eV lower). Here k is in the reciprocal axes of the conventional cell. Valleys with a barrier of under 15 meV between them count as one.", "The values without an axis are for grains of all orientations side by side. It can conduct under 5% as well along c as it does at best, so the coefficient there is of little use.", "The highest power factor is sought among the dopings of 10¹⁷ to 10²¹ per cm³ that give the coefficient the carriers' own sign, and leave the Fermi level within 0.5 eV of the gap. At 300, 600 and 900 K it is still rising at one of those limits.", "The remaining notes are on the crystal's structure and ground state.", "Learned potentials relaxed some other structures of this formula and put them higher, and DFT didn't calculate them, so one may still be lower."], "on_the_method": {"known_error": "In our only tests with gaps over 1 eV in r²SCAN, on three oxides and TiCoSb, whose gaps reach 2.2 eV, it fell short of all 14 measured coefficients, typically by a third."}}, "run_times": {"this_property": ["r²SCAN+SOC single point with band energies, 2 runs (10 atoms, 100 k-points): 8 s (bands at 55 k-points) and 13 s (bands at 200 k-points) on 16 vCPUs (AMD EPYC).", "r²SCAN+SOC single point with band energies (10 atoms, 100 k-points, bands at 10 k-points): 11 s on 4 vCPUs (AMD EPYC).", "BoltzTraP2, band interpolation and Boltzmann transport (10 atoms, 7 bands, 225 irreducible k-points): 8 s on 4 vCPUs (AMD EPYC).", "BoltzTraP2, band interpolation and search for valleys (10 atoms, 7 bands, 225 irreducible k-points): 4 s on 4 vCPUs (AMD EPYC).", "Together these used 7.1 vCPU-minutes."]}}